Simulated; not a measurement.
{"formula": "C12H18FeO6Sn", "space_group": "P-1", "property": "electric field gradients and quadrupole couplings", "method": {"name": "r²SCAN+rVV10", "program": "dft", "known_error": "In our tests on 74 crystals, 83 quadrupole couplings of various elements lay typically 10% from the measured ones, and within 25% four times in five, though small ones can be far off."}, "notes": ["The gradients are for atoms at rest. Vzz is the tensor's principal value of largest size. A coupling is the size of eQVzz/h, for the isotope's tabulated quadrupole moment Q (Stone, IAEA, INDC(NDS)-0833, 2021). A site's number counts its element's sites in the structure's order.", "Spin–orbit coupling is left out, which can move the gradients at and beside Sn. In our tests it moved some heavy elements' by next to nothing, and Bi's in Bi₂Se₃ by over half.", "Our tests had no ²H. Where water or a CH₃, NH₃ or NH₄ group turns, a measured coupling is an average, and can be far smaller.", "The remaining notes are on the crystal's structure and ground state.", "In a crystal of molecules, the gap in r²SCAN+rVV10 was typically 35 to 45% narrower than by G₀W₀ in our tests."], "caution": "The crystal's structure or ground state is in some doubt; see the notes after the results.", "structure": {"cell": {"a": 8.702, "b": 10.177, "c": 10.378, "alpha": 108.31, "beta": 92.34, "gamma": 114.44}, "sites": [["Fe", "2i", 0.0056, 0.3813, 0.2042], ["Sn", "2i", 0.0769, 0.1609, 0.1437], ["H", "2i", 0.1352, 0.1458, 0.4727], ["H", "2i", 0.1366, 0.1345, 0.7175], ["H", "2i", 0.1654, 0.9646, 0.6849], ["H", "2i", 0.215, 0.3268, 0.45], ["H", "2i", 0.285, 0.9754, 0.3976], ["H", "2i", 0.2725, 0.3563, 0.9503], ["H", "2i", 0.3333, 0.3015, 0.5736], ["H", "2i", 0.3398, 0.1386, 0.6968], ["H", "2i", 0.3357, 0.9424, 0.8717], ["H", "2i", 0.4021, 0.3418, 0.0783], ["H", "2i", 0.4604, 0.0314, 0.313], ["H", "2i", 0.4137, 0.0893, 0.0383], ["H", "2i", 0.4882, 0.1312, 0.4927], ["H", "2i", 0.4047, 0.6133, 0.5488], ["H", "2i", 0.4644, 0.4075, 0.332], ["H", "2i", 0.4745, 0.3605, 0.9262], ["H", "2i", 0.435, 0.7146, 0.7283], ["H", "2i", 0.5169, 0.1208, 0.899], ["C", "2i", 0.0656, 0.476, 0.7608], ["C", "2i", 0.0771, 0.6686, 0.6558], ["C", "2i", 0.1011, 0.6976, 0.9714], ["C", "2i", 0.2249, 0.5159, 0.2434], ["C", "2i", 0.2254, 0.0902, 0.7389], ["C", "2i", 0.2514, 0.2435, 0.4708], ["C", "2i", 0.2766, 0.134, 0.8936], ["C", "2i", 0.3451, 0.188, 0.3619], ["C", "2i", 0.398, 0.0744, 0.3936], ["C", "2i", 0.36, 0.3087, 0.967], ["C", "2i", 0.393, 0.0675, 0.9277], ["C", "2i", 0.5019, 0.3251, 0.3536], ["O", "2i", 0.1149, 0.384, 0.7384], ["O", "2i", 0.1166, 0.0691, 0.9442], ["O", "2i", 0.1293, 0.6934, 0.5611], ["O", "2i", 0.1695, 0.7401, 0.0844], ["O", "2i", 0.2319, 0.1025, 0.2282], ["O", "2i", 0.366, 0.6102, 0.2704]], "relaxed_in": "r²SCAN+rVV10", "starting_structure": "a measured one from the Crystallography Open Database"}, "values": {"sites": {"Fe": {"Vzz_1e21_V_per_m2": 14.8, "asymmetry": 0.16}, "Sn": {"Vzz_1e21_V_per_m2": -30.4, "asymmetry": 0.63}, "H1": {"Vzz_1e21_V_per_m2": 2.8, "asymmetry": 0.01, "isotope": "2H", "quadrupole_coupling_size_MHz": 0.194, "highest_NQR_line_MHz": 0.146}, "H2": {"Vzz_1e21_V_per_m2": 2.78, "asymmetry": 0.03, "isotope": "2H", "quadrupole_coupling_size_MHz": 0.192, "highest_NQR_line_MHz": 0.146}, "H3": {"Vzz_1e21_V_per_m2": 2.79, "asymmetry": 0.04, "isotope": "2H", "quadrupole_coupling_size_MHz": 0.193, "highest_NQR_line_MHz": 0.147}, "H4": {"Vzz_1e21_V_per_m2": 2.77, "asymmetry": 0.02, "isotope": "2H", "quadrupole_coupling_size_MHz": 0.192, "highest_NQR_line_MHz": 0.145}, "H5": {"Vzz_1e21_V_per_m2": 2.8, "asymmetry": 0.03, "isotope": "2H", "quadrupole_coupling_size_MHz": 0.194, "highest_NQR_line_MHz": 0.147}, "H6": {"Vzz_1e21_V_per_m2": 2.77, "asymmetry": 0.03, "isotope": "2H", "quadrupole_coupling_size_MHz": 0.192, "highest_NQR_line_MHz": 0.145}, "H7": {"Vzz_1e21_V_per_m2": 2.81, "asymmetry": 0.02, "isotope": "2H", "quadrupole_coupling_size_MHz": 0.194, "highest_NQR_line_MHz": 0.146}, "H8": {"Vzz_1e21_V_per_m2": 2.79, "asymmetry": 0.03, "isotope": "2H", "quadrupole_coupling_size_MHz": 0.193, "highest_NQR_line_MHz": 0.146}, "H9": {"Vzz_1e21_V_per_m2": 2.76, "asymmetry": 0.04, "isotope": "2H", "quadrupole_coupling_size_MHz": 0.191, "highest_NQR_line_MHz": 0.145}, "H10": {"Vzz_1e21_V_per_m2": 2.75, "asymmetry": 0.02, "isotope": "2H", "quadrupole_coupling_size_MHz": 0.19, "highest_NQR_line_MHz": 0.143}, "H11": {"Vzz_1e21_V_per_m2": 2.84, "asymmetry": 0.03, "isotope": "2H", "quadrupole_coupling_size_MHz": 0.196, "highest_NQR_line_MHz": 0.149}, "H12": {"Vzz_1e21_V_per_m2": 2.76, "asymmetry": 0.04, "isotope": "2H", "quadrupole_coupling_size_MHz": 0.191, "highest_NQR_line_MHz": 0.145}, "H13": {"Vzz_1e21_V_per_m2": 2.8, "asymmetry": 0.03, "isotope": "2H", "quadrupole_coupling_size_MHz": 0.193, "highest_NQR_line_MHz": 0.146}, "H14": {"Vzz_1e21_V_per_m2": 2.81, "asymmetry": 0.02, "isotope": "2H", "quadrupole_coupling_size_MHz": 0.194, "highest_NQR_line_MHz": 0.147}, "H15": {"Vzz_1e21_V_per_m2": 2.78, "asymmetry": 0.02, "isotope": "2H", "quadrupole_coupling_size_MHz": 0.192, "highest_NQR_line_MHz": 0.145}, "H16": {"Vzz_1e21_V_per_m2": 2.79, "asymmetry": 0.03, "isotope": "2H", "quadrupole_coupling_size_MHz": 0.193, "highest_NQR_line_MHz": 0.146}, "H17": {"Vzz_1e21_V_per_m2": 2.8, "asymmetry": 0.02, "isotope": "2H", "quadrupole_coupling_size_MHz": 0.193, "highest_NQR_line_MHz": 0.146}, "H18": {"Vzz_1e21_V_per_m2": 2.77, "asymmetry": 0.03, "isotope": "2H", "quadrupole_coupling_size_MHz": 0.192, "highest_NQR_line_MHz": 0.145}, "C1": {"Vzz_1e21_V_per_m2": -6.39, "asymmetry": 0.06}, "C2": {"Vzz_1e21_V_per_m2": -6.29, "asymmetry": 0.24}, "C3": {"Vzz_1e21_V_per_m2": -6.31, "asymmetry": 0.23}, "C4": {"Vzz_1e21_V_per_m2": -6.42, "asymmetry": 0.17}, "C5": {"Vzz_1e21_V_per_m2": 0.68, "asymmetry": 0.55}, "C6": {"Vzz_1e21_V_per_m2": 0.39, "asymmetry": 0.77}, "C7": {"Vzz_1e21_V_per_m2": 4.93, "asymmetry": 0.05}, "C8": {"Vzz_1e21_V_per_m2": 3.79, "asymmetry": 0.06}, "C9": {"Vzz_1e21_V_per_m2": 0.6, "asymmetry": 0.02}, "C10": {"Vzz_1e21_V_per_m2": 0.57, "asymmetry": 0.73}, "C11": {"Vzz_1e21_V_per_m2": 0.7, "asymmetry": 0.32}, "C12": {"Vzz_1e21_V_per_m2": 0.35, "asymmetry": 0.56}, "O1": {"Vzz_1e21_V_per_m2": 0.61, "asymmetry": 0.44, "Vzz_axis": "at 88° to its shortest bond (to C)", "isotope": "17O", "quadrupole_coupling_size_MHz": 0.378, "highest_NQR_line_MHz": 0.11}, "O2": {"Vzz_1e21_V_per_m2": -14.2, "asymmetry": 0.79, "Vzz_axis": "at 87° to its shortest bond (to C)", "isotope": "17O", "quadrupole_coupling_size_MHz": 8.8, "highest_NQR_line_MHz": 2.41}, "O3": {"Vzz_1e21_V_per_m2": 1.71, "asymmetry": 0.22, "Vzz_axis": "at 88° to its shortest bond (to C)", "isotope": "17O", "quadrupole_coupling_size_MHz": 1.06, "highest_NQR_line_MHz": 0.314}, "O4": {"Vzz_1e21_V_per_m2": 1.85, "asymmetry": 0.09, "Vzz_axis": "at 86° to its shortest bond (to C)", "isotope": "17O", "quadrupole_coupling_size_MHz": 1.14, "highest_NQR_line_MHz": 0.343}, "O5": {"Vzz_1e21_V_per_m2": 15.0, "asymmetry": 0.59, "Vzz_axis": "at 18° to its shortest bond (to C)", "isotope": "17O", "quadrupole_coupling_size_MHz": 9.31, "highest_NQR_line_MHz": 2.63}, "O6": {"Vzz_1e21_V_per_m2": 1.22, "asymmetry": 0.1, "Vzz_axis": "at 89° to its shortest bond (to C)", "isotope": "17O", "quadrupole_coupling_size_MHz": 0.757, "highest_NQR_line_MHz": 0.227}}}, "ground_state": {"method": "r²SCAN+rVV10", "program": "dft", "energy_above_hull_meV_per_atom": 180, "magnetic_order": "none"}, "notes_on_the_results": {"notes": ["By Löwdin's projections, O2's p orbital along the axis of Vzz holds 1.89 electrons, and the two across it 1.51 each on average; O4's p orbital along the axis of Vzz holds 1.48 electrons, and the two across it 1.54 each on average; O5's p orbital along the axis of Vzz holds 1.35 electrons, and the two across it 1.78 each on average. These counts move charge from anions to cations, so they compare only between sites with like neighbours, and to about 0.03 electron. In our tests such counts followed large changes of a gradient, but not always those of about 10%.", "The remaining notes are on the crystal's structure and ground state.", "The crystal's relaxation moved far from the starting structure.", "Its volume ends 8% smaller than in the measured structure from which it began. The calculation leaves out thermal and zero-point expansion."]}, "run_times": {"this_property": ["r²SCAN+rVV10 single point with electric field gradients (76 atoms, 60 k-points): 51 s on 16 vCPUs (Intel Xeon).", "r²SCAN+rVV10 single point (76 atoms, 60 k-points): 98 s on 16 vCPUs (Intel Xeon).", "Together these used 40 vCPU-minutes."]}}